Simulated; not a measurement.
{"material": "amorphous Sb₁₇Ge₁₃Te₅₉Se₁₁", "nominal_atomic_percent": {"Ge": 13.0, "Sb": 17.0, "Se": 11.0, "Te": 59.0}, "how_its_cells_were_made": "A learned potential (a NEP) cooled 6 melts of about 100 atoms (starting temperature 1200 K) at 0.7 K/ps, under 0.3 GPa, and another, PET-MAD, annealed them. VASP, in r²SCAN+rVV10 without spin, then relaxed each glass's atoms and volume at 0 K. The melts were cooled under a load, which was chosen to bring six trial glasses near their measured densities. So fast a quench leaves more disorder than a real glass has, and the composition may really crystallise or unmix.", "cell": "Number 3 of 6. One cell's values scatter about the glass's.", "atoms_in_the_cell": {"Ge": 13, "Sb": 16, "Se": 11, "Te": 58}, "structure": {"method": "A learned potential's quench, last relaxed in r²SCAN+rVV10 by our DFT code.", "cubic_cell_side_angstrom": 14.907, "positions_angstrom": {"Ge": [[4.93, 5.03, 8.03], [12.95, 6.08, 11.7], [11.34, 13.95, 4.63], [2.58, 7.59, 10.1], [1.59, 1.42, 4.76], [6.26, 8.34, 10.35], [5.25, 6.23, 5.86], [8.22, 11.85, 10.22], [14.8, 10.09, 8.82], [14.58, 9.39, 0.79], [5.67, 2.37, 5.48], [14.44, 2.13, 8.45], [6.62, 14.86, 11.35]], "Sb": [[8.07, 10.52, 13.87], [3.53, 11.42, 8.82], [4.92, 4.27, 13.17], [9.52, 5.04, 11.6], [14.58, 12.76, 2.23], [9.34, 8.82, 3.4], [5.82, 10.25, 5.07], [13.67, 7.48, 5.93], [10.8, 9.18, 10.5], [10.75, 10.99, 6.83], [9.37, 1.47, 13.65], [1.15, 5.97, 0.87], [3.43, 9.73, 1.32], [3.78, 3.2, 2.34], [10.93, 7.49, 14.76], [14.56, 13.64, 6.48]], "Se": [[7.74, 1.24, 5.94], [7.8, 14.04, 9.43], [12.66, 11.19, 8.86], [1.34, 13.79, 4.51], [3.02, 5.21, 9.38], [0.31, 5.26, 11.63], [4.49, 2.75, 7.49], [0.39, 4.24, 7.64], [1.11, 0.41, 7.97], [7.95, 14.2, 13.26], [8.66, 10.28, 8.5]], "Te": [[11.5, 5.72, 9.59], [2.97, 11.56, 14.14], [11.72, 4.15, 2.49], [12.6, 11.67, 4.29], [13.27, 4.61, 6.03], [4.17, 14.0, 11.28], [13.14, 1.04, 4.9], [0.98, 9.92, 2.99], [0.8, 14.65, 13.34], [12.48, 14.57, 10.84], [13.54, 11.54, 14.67], [7.31, 14.65, 2.71], [1.15, 10.65, 10.95], [7.22, 2.29, 1.2], [7.2, 5.7, 9.27], [12.93, 8.61, 12.43], [3.04, 7.23, 4.87], [8.71, 8.11, 12.28], [0.46, 3.95, 13.84], [2.0, 4.77, 4.07], [4.23, 8.71, 8.28], [6.01, 11.06, 11.39], [13.23, 0.37, 1.86], [9.88, 2.61, 3.94], [9.5, 2.15, 10.79], [10.19, 10.15, 0.96], [8.33, 11.32, 4.44], [14.79, 7.5, 8.57], [9.54, 5.84, 1.95], [9.67, 4.91, 5.65], [2.65, 1.36, 12.11], [4.0, 5.65, 0.64], [10.99, 8.02, 6.39], [1.12, 2.06, 1.99], [4.2, 0.69, 4.2], [6.18, 4.53, 4.09], [6.06, 8.65, 14.83], [10.35, 11.72, 11.78], [10.36, 14.62, 2.24], [13.06, 7.52, 1.8], [4.43, 7.55, 12.15], [5.51, 12.34, 6.92], [7.29, 7.85, 6.17], [7.47, 4.81, 14.27], [1.38, 11.1, 6.86], [1.37, 8.21, 14.06], [10.0, 13.92, 6.81], [11.88, 0.06, 13.5], [6.72, 2.48, 10.72], [8.33, 3.34, 7.52], [6.78, 7.94, 2.56], [13.76, 2.17, 10.98], [6.14, 12.94, 0.8], [12.08, 1.74, 7.49], [11.67, 4.65, 13.51], [4.43, 12.03, 2.83], [4.93, 1.67, 14.46], [2.26, 13.9, 0.68]]}}, "density": {"method": "The volume that VASP's r²SCAN+rVV10 gave after the learned potential's quench.", "known_error": "It was about 4% under the measured density in 32 chalcogenide glasses and films.", "g_per_cm3": 5.6}, "thermal_conductivity": {"method": "Calculated by the harmonic theory of Allen and Feldman, in r²SCAN+rVV10 without spin, by our plane-wave PAW DFT code. That relaxed the cell's atoms again at its volume, to 0.003 eV/Å, and found its force constants by perturbation theory, at 300 eV and Γ. They were interpolated to 4×4×4 wavevectors. The long-ranged forces of the Born charges are left out in this cell, where the filled and empty levels at that k-point, which may be a defect's, lie within 0.5 eV, and the levels there are smeared by 0.05 eV. A mode's diffusivity sums its couplings to the others by the heat flux, and we gave that sum's delta function a Gaussian's standard deviation of 0.29 meV, which is four spacings of the lower half of the modes. The modes have Bose–Einstein statistics, and the structure is frozen at every temperature. Anharmonicity, the long free paths of sound waves, any electrons' heat and a film's interfaces are left out.", "known_error": "It usually reads low, and it failed its check on changes. For about 35 chalcogenide glasses and films at room temperature, it gave a median of about 0.75 of the measured value, and 0.6 to 1.15 for eight in ten. Most bulk selenides read about 0.7, as did Ge₂Sb₂Te₅, the best-measured film, while one laboratory's films and two Te-rich glasses mostly read high. It followed the changes among bulk Ge–Ga–Se glasses, but among like tellurides it did worse than assuming none. Other temperatures are unchecked, and many such glasses soften or crystallise below 600 K.", "cautions": ["Some of these results are doubtful; see the notes after them."], "at_300_k_w_per_m_k": 0.149, "along_x_y_and_z_at_300_k_w_per_m_k": [0.157, 0.156, 0.134], "by_temperature_w_per_m_k": {"100 K": 0.141, "150 K": 0.146, "200 K": 0.148, "250 K": 0.149, "300 K": 0.149, "400 K": 0.15, "500 K": 0.15, "600 K": 0.15}, "notes_on_the_results": {"cautions": ["In this cell, some interpolated modes away from Γ are imaginary, and are left out."]}}, "run_times": ["r²SCAN+rVV10 relaxation, perturbation theory and Allen–Feldman sums in our DFT code (98 atoms): 1,131 s on 16 vCPUs (AMD EPYC)."]}